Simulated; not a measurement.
{"material": "RuAl on 3C-SiC(001)", "family": "contacts to silicon carbide", "design": {"semiconductor": "3C-SiC", "face": "(001)", "contact": "RuAl"}, "name": "RuAl on 3C-SiC(001)", "semiconductor": "3C-SiC", "semiconductor_face": "(001)", "contact": "RuAl", "contact_structure": "CsCl type", "contact_space_group": "Pm-3m", "spin": "none, so any magnetic order is left out", "terminating_element": null, "segregated_element": null, "method": "Periodic cells of alternating semiconductor and contact, each with two interfaces and its own orientation of the contact, which takes the strain. The learned potential PET-MAD chose each cell's endings and arrangement. Our DFT code then relaxed all but the semiconductor's middle in r²SCAN (PAW, 480 eV). A barrier joins r²SCAN's Fermi level to the bulk's HSE06 band edges through the electrostatic potential in that middle, with spin–orbit coupling in the valence edge. It and the interface energy are means of the cell's two interfaces. The interface energy is against the bulk semiconductor and the strained contact, whose strain energy is the learned potential's, at the chemical potentials given, which are in the middle of any range that is left free, and against the pure element for any added atoms. That with no reservoir has each cell at the potentials that favour it least, of those that the two crystals allow. A relaxation has settled once its forces are under 0.12 eV/Å and the next step promises under 0.03 eV, or once they are under 0.35 eV/Å and two steps have gained under 0.03 eV.", "check_against_measurements": {"summary": "This method failed its comparison with measurements on such contacts. Against 8 published barriers of cleanly laid or reacted contacts on bare 6H-SiC, it was 0.39 eV off (root mean square), and 0.18 eV too high on average. Seven more, on oxygen-covered 3C-SiC, were 0.71 eV too low. Over all 15, the difference between two contacts was 0.51 eV off, which is worse than the 0.41 eV of predicting none, and had the right sign in only 12 of 23 pairs that differ by 0.2 eV or more. Most compounds, and interface energies, are unchecked. The calculated gaps are 0.11 to 0.14 eV under the measured ones in Hara's thesis (Kyoto University). So these values are this method's, and aren't known to be a real contact's.", "properties": {}}, "notes": ["with one cell, the barrier is that of the arrangement found, and another search could give a different one", "every interface is clean and at 0 K; the search lets the outer 3 to 4 Å of each crystal mix, which for a reactive metal can take up most or all of the contact, as that may be only 11 Å thick", "the search is short and can miss the lowest arrangement, and the barriers have no image lowering or band bending", "the k-mesh is shifted to leave out the zone's centre, so states at a band's very edge aren't sampled; a negative barrier means that the Fermi level lies in the band, and its size is rough", "VASP supplied the band edges' small steps from the k-mesh to the true extrema, and the spin–orbit shift"], "caution": "Some of these results are doubtful; see the notes after them.", "electron_barrier_eV": 0.51, "hole_barrier_eV": 1.71, "hse06_band_gap_eV": 2.22, "interface_energy_J_per_m2": 1.94, "interface_energy_with_no_reservoir_J_per_m2": 2.92, "values_are": "means over the cells", "cells_without_a_result": 0, "barrier_standard_error_eV": 0.66, "barrier_standard_error_is": "from the difference between a cell's two interfaces", "chemical_potentials_against_the_elements_eV": {"Si": -0.36, "C": -0.36, "Ru": -0.71, "Al": -0.71}, "cells": [{"contact_face": "(100)", "contact_strains_percent": [3.2, 3.2], "area_angstrom2": 37.9, "formula": "C36Al16Ru20Si41", "electron_barrier_eV": 0.51, "hole_barrier_eV": 1.71, "interface_energy_J_per_m2": 1.94, "rough_electron_barriers_at_the_semiconductors_upper_and_lower_faces_from_the_field_in_its_middle_eV": [-0.15, 1.16], "k_mesh": [4, 4, 1], "largest_force_eV_per_angstrom": 0.047, "relaxation_settled": true, "thickest_mixed_layer_angstrom": 0.0, "contact_atoms": 36, "contact_atoms_over_3.6_angstrom_from_the_semiconductors": 20, "structure_from_the_learned_potential": {"lattice_angstrom": [[6.157, 0.0, 0.0], [0.0, 6.157, 0.0], [-1.543, -2.85, 34.604]], "species": ["Ru", "Ru", "Ru", "Ru", "Al", "Al", "Al", "Al", "Ru", "Ru", "Ru", "Ru", "Si", "Si", "Si", "Si", "Si", "C", "C", "C", "C", "Si", "Si", "Si", "Si", "C", "C", "C", "C", "Si", "Si", "Si", "Si", "C", "C", "C", "C", "Si", "Si", "Si", "Si", "C", "C", "C", "C", "Si", "Si", "Si", "Si", "C", "C", "C", "C", "Si", "Si", "Si", "Si", "C", "C", "C", "C", "Si", "Si", "Si", "Si", "C", "C", "C", "C", "Si", "Si", "Si", "Si", "C", "C", "C", "C", "Si", "Si", "Si", "Si", "C", "C", "C", "C", "Si", "Si", "Si", "Si", "Ru", "Ru", "Ru", "Ru", "Al", "Al", "Al", "Al", "Ru", "Ru", "Ru", "Ru", "Al", "Al", "Al", "Al", "Ru", "Ru", "Ru", "Ru", "Al", "Al", "Al", "Al"], "cartesian_positions_angstrom": [[3.06, 1.546, -15.203], [0.025, 1.546, -15.203], [3.086, 4.625, -15.185], [6.156, 4.625, -15.184], [4.618, 3.101, -13.82], [4.619, 6.149, -13.821], [1.544, 3.175, -13.744], [1.543, 6.073, -13.744], [3.028, 1.545, -12.315], [0.052, 1.544, -12.318], [3.174, 4.625, -12.086], [6.061, 4.623, -12.086], [4.619, 2.723, -11.15], [4.619, 0.366, -11.149], [1.538, 1.545, -10.43], [1.538, 4.622, -10.373], [4.617, 4.623, -10.056], [1.539, 3.06, -9.269], [1.539, 0.028, -9.271], [4.617, 3.031, -9.224], [4.618, 0.057, -9.223], [0.014, 3.051, -8.18], [0.015, 0.035, -8.18], [3.065, 3.051, -8.18], [3.063, 0.035, -8.181], [0.0, 4.622, -7.1], [3.077, 4.622, -7.101], [3.071, 1.542, -7.06], [0.006, 1.543, -7.06], [4.617, 4.62, -6.005], [1.539, 4.62, -6.002], [4.617, 1.542, -5.985], [1.539, 1.541, -5.976], [1.539, -0.002, -4.896], [1.539, 3.085, -4.897], [4.618, -0.001, -4.9], [4.618, 3.084, -4.9], [3.079, 3.079, -3.81], [3.079, 0.0, -3.81], [6.157, 3.079, -3.81], [6.157, 0.0, -3.81], [3.079, 4.618, -2.721], [3.079, 1.539, -2.721], [6.157, 4.618, -2.721], [6.157, 1.539, -2.721], [4.618, 1.539, -1.633], [4.618, 4.618, -1.633], [1.539, 1.539, -1.633], [1.539, 4.618, -1.633], [4.618, 3.079, -0.544], [4.618, 0.0, -0.544], [1.539, 3.079, -0.544], [1.539, 0.0, -0.544], [0.0, 0.0, 0.544], [0.0, 3.079, 0.544], [3.079, 0.0, 0.544], [3.079, 3.079, 0.544], [0.0, 1.539, 1.633], [0.0, 4.618, 1.633], [3.079, 1.539, 1.633], [3.079, 4.618, 1.633], [1.539, 4.618, 2.721], [1.539, 1.539, 2.721], [4.618, 4.618, 2.721], [4.618, 1.539, 2.721], [1.539, 0.0, 3.81], [1.539, 3.079, 3.81], [4.618, 0.0, 3.81], [4.618, 3.079, 3.81], [3.079, 3.077, 4.897], [3.079, -0.001, 4.897], [6.158, 3.077, 4.897], [6.158, -0.001, 4.897], [3.078, 1.536, 5.99], [6.157, 1.536, 5.99], [6.157, 4.615, 5.99], [3.079, 4.615, 5.99], [1.54, 1.54, 7.076], [4.618, 1.54, 7.076], [4.618, 4.618, 7.076], [1.54, 4.618, 7.076], [4.617, 3.07, 8.174], [1.539, 3.07, 8.174], [1.539, 6.149, 8.173], [4.617, 6.149, 8.173], [3.08, 3.272, 9.35], [3.08, 0.194, 9.349], [6.158, 0.194, 9.349], [6.158, 3.272, 9.35], [1.545, 1.82, 10.587], [4.624, 1.82, 10.587], [1.545, 4.898, 10.588], [4.624, 4.898, 10.588], [0.002, 0.249, 12.201], [0.002, 3.329, 12.201], [3.081, 0.248, 12.201], [3.081, 3.329, 12.201], [4.62, 1.774, 13.568], [1.541, 4.853, 13.572], [1.541, 1.774, 13.568], [4.62, 4.853, 13.572], [6.158, 3.31, 15.046], [6.158, 0.241, 15.046], [3.08, 3.313, 15.045], [3.08, 0.239, 15.045], [4.615, 1.776, 16.491], [4.619, 4.855, 16.485], [1.542, 1.776, 16.491], [1.539, 4.854, 16.485], [6.157, 3.307, 17.941], [6.157, 0.244, 17.941], [3.079, 3.323, 17.939], [3.079, 0.229, 17.939]]}, "structure_relaxed_in_r2scan": {"lattice_angstrom": [[6.157, 0.0, 0.0], [0.0, 6.157, 0.0], [-1.519, -2.679, 34.591]], "species": ["Ru", "Ru", "Ru", "Ru", "Al", "Al", "Al", "Al", "Ru", "Ru", "Ru", "Ru", "Si", "Si", "Si", "Si", "Si", "C", "C", "C", "C", "Si", "Si", "Si", "Si", "C", "C", "C", "C", "Si", "Si", "Si", "Si", "C", "C", "C", "C", "Si", "Si", "Si", "Si", "C", "C", "C", "C", "Si", "Si", "Si", "Si", "C", "C", "C", "C", "Si", "Si", "Si", "Si", "C", "C", "C", "C", "Si", "Si", "Si", "Si", "C", "C", "C", "C", "Si", "Si", "Si", "Si", "C", "C", "C", "C", "Si", "Si", "Si", "Si", "C", "C", "C", "C", "Si", "Si", "Si", "Si", "Ru", "Ru", "Ru", "Ru", "Al", "Al", "Al", "Al", "Ru", "Ru", "Ru", "Ru", "Al", "Al", "Al", "Al", "Ru", "Ru", "Ru", "Ru", "Al", "Al", "Al", "Al"], "cartesian_positions_angstrom": [[2.745, 1.542, -15.258], [0.375, 1.542, -15.229], [3.1, 4.62, -15.234], [6.138, 4.62, -15.206], [4.62, 3.12, -13.792], [4.62, 6.119, -13.792], [1.542, 3.278, -13.589], [1.542, 5.961, -13.589], [3.062, 1.541, -12.387], [0.017, 1.541, -12.386], [3.194, 4.619, -12.088], [6.042, 4.619, -12.084], [4.618, 2.716, -11.133], [4.618, 0.365, -11.133], [1.54, 1.54, -10.487], [1.539, 4.619, -10.363], [4.625, 4.619, -10.032], [1.541, 3.047, -9.293], [1.541, 0.033, -9.292], [4.618, 3.026, -9.218], [4.618, 0.054, -9.218], [0.023, 3.042, -8.182], [0.023, 0.038, -8.182], [3.058, 3.043, -8.182], [3.058, 0.037, -8.181], [0.006, 4.618, -7.104], [3.073, 4.618, -7.102], [3.07, 1.54, -7.055], [0.01, 1.54, -7.056], [4.618, 4.618, -6.012], [1.539, 4.618, -6.004], [4.618, 1.54, -5.986], [1.54, 1.54, -5.973], [1.539, -0.005, -4.892], [1.539, 3.084, -4.892], [4.618, -0.004, -4.898], [4.618, 3.083, -4.899], [3.079, 3.079, -3.81], [3.079, 0.0, -3.81], [6.157, 3.079, -3.81], [6.157, 0.0, -3.81], [3.079, 4.618, -2.721], [3.079, 1.539, -2.721], [6.157, 4.618, -2.721], [6.157, 1.539, -2.721], [4.618, 1.539, -1.633], [4.618, 4.618, -1.633], [1.539, 1.539, -1.633], [1.539, 4.618, -1.633], [4.618, 3.079, -0.544], [4.618, 0.0, -0.544], [1.539, 3.079, -0.544], [1.539, 0.0, -0.544], [0.0, 0.0, 0.544], [0.0, 3.079, 0.544], [3.079, 0.0, 0.544], [3.079, 3.079, 0.544], [0.0, 1.539, 1.633], [0.0, 4.618, 1.633], [3.079, 1.539, 1.633], [3.079, 4.618, 1.633], [1.539, 4.618, 2.721], [1.539, 1.539, 2.721], [4.618, 4.618, 2.721], [4.618, 1.539, 2.721], [1.539, 0.0, 3.81], [1.539, 3.079, 3.81], [4.618, 0.0, 3.81], [4.618, 3.079, 3.81], [3.078, 3.08, 4.897], [3.078, 0.002, 4.897], [6.158, 3.08, 4.897], [6.157, 0.001, 4.897], [3.078, 1.538, 5.996], [6.158, 1.538, 5.996], [6.157, 4.617, 5.995], [3.078, 4.617, 5.995], [1.539, 1.564, 7.078], [4.618, 1.551, 7.075], [4.618, 4.629, 7.075], [1.539, 4.644, 7.075], [4.618, 3.08, 8.179], [1.539, 3.099, 8.179], [1.539, 6.176, 8.19], [4.617, 6.159, 8.173], [3.077, 3.428, 9.341], [3.088, 0.347, 9.342], [6.147, 0.347, 9.342], [6.158, 3.428, 9.341], [1.54, 1.992, 10.52], [4.618, 1.99, 10.475], [1.539, 5.074, 10.49], [4.618, 5.065, 10.475], [0.019, 0.433, 12.143], [0.016, 3.48, 12.141], [3.055, 0.426, 12.14], [3.058, 3.488, 12.138], [4.606, 1.94, 13.446], [1.538, 5.017, 13.474], [1.54, 1.938, 13.7], [4.621, 5.018, 13.414], [6.045, 3.602, 14.959], [6.045, 0.28, 14.959], [3.193, 3.63, 14.973], [3.193, 0.251, 14.972], [4.577, 1.942, 16.392], [4.636, 5.02, 16.554], [1.577, 1.942, 16.141], [1.538, 5.02, 16.492], [6.184, 3.316, 17.771], [6.184, 0.567, 17.77], [3.083, 3.443, 17.874], [3.083, 0.439, 17.874]]}}], "notes_on_the_results": {"notes": ["at electron barriers under 0.02 eV the Fermi level is inside r²SCAN's own conduction band, whose electrons may hold the barrier up", "the search could add or remove atoms at the chemical potentials given, as if from a reservoir, and the interface energy includes what that gained; had the two crystals been their only source, with pure elements left over, the same cells would give 2.92 J/m², or less if those elements reacted in turn"]}, "run_times": ["structure search with the learned potential PET-MAD, 2 runs (113 to 157 atoms): 493 to 643 s each on 16 vCPUs (AMD EPYC, Intel Xeon).", "r²SCAN relaxation in our DFT code (113 atoms): 166 s on 16 vCPUs (AMD EPYC).", "r²SCAN single point in our DFT code (113 atoms): 150 s on 16 vCPUs (AMD EPYC)."]}